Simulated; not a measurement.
{"material": "amorphous SiO₂/largely crystalline HfO₂ with an oxide layer of Tb", "family": "dipole layers between amorphous silica and largely crystalline hafnia", "design": {"dopant": "Tb", "codopant": null, "share": 50}, "added_cations_1e14_per_cm2": {"Tb": 7.26}, "method": "Learned potentials made this structure. NEP89 quenched the two films, and PET-MAD relaxed them, and then, with every mass set to 25 u, melted the middle of the stack at 5000 K, held it at 3200 K for 4.5 ps, cooled it to 1400 K in 9 ps and then to 100 K, and relaxed it. r²SCAN in our DFT code at 500 eV (PAW, Γ point, dipole correction) then relaxed it for up to 12 steps, towards 0.12 eV/Å. Atoms tagged 0 stayed where the potentials put them, and those tagged 2 moved as one body. The undoped stacks' and crystalline oxides' values were calculated beforehand in our DFT code, with the same PAW files. A threshold shift is the vacuum step of a blank, which is the same stack with a layer of HfO₂, less this stack's. The learned potential is poor for open 4f shells, so it melted Y in place of Tb, and only the DFT relaxation tells the two apart. There Tb is trivalent, with its 4f electrons held in the core, so their levels are left out of the gap.", "check_against_measurements": "This method missed its check: for six elements, differences between mean shifts were 0.32 V off, where 0.25 was allowed and predicting no change gives 0.44. That supports a large change's direction, and not its size. The other quantities are unchecked. No measured shift was compared for Tb.", "limits": "There is no silicon channel, gate metal or fixed charge, and the layer was put at the interface by hand. The potentials have no explicit long-range electrostatics. PET-MAD's energies favour large dipoles more than r²SCAN's do, so it probably exaggerates differences between layers. The slab's free faces can set its gap. The melt's height is fixed by an assumed volume for each oxide, which the added thickness mostly repeats.", "note": "This is one small glass. Its step scatters from glass to glass by 0.6 to 1.2 V, depending on the layer, so only the mean of many is a prediction. A state's shares are as our DFT code divides it among the atoms, and another division would give other shares.", "caution": "Some of these results are doubtful; see the notes after them.", "zero_of_the_shifts": "The blank only adds HfO₂ to HfO₂, which should shift nothing, yet its vacuum step lies 0.26 ± 0.05 V from that of the stack with no layer, for an unknown cause. So the zero of these shifts is unsure by about that much, and those from the blank were mostly more negative than the measured ones.", "threshold_shift_of_all_cells_V": {"mean": -0.387, "standard_error": 0.08, "cells": 128, "mean_from_the_stack_with_no_layer": -0.123}, "r2SCAN": {"vacuum_step_hafnia_less_silica_eV": -0.297, "slab_gap_eV": 4.281, "highest_filled_state_shares": {"O": 0.96, "Si": 0.0, "Hf": 0.04, "Tb": 0.0}, "lowest_empty_state_shares": {"O": 0.49, "Si": 0.05, "Hf": 0.37, "Tb": 0.08}, "threshold_shift_V": -0.719, "largest_force_left_eV_per_angstrom": 0.112, "dopants": {"Tb": {"effective_coordination_number": 5.48, "oxygen_bond_angstrom": 2.311, "share_of_its_oxygens_on_Si": 0.52, "share_of_its_oxygens_on_Hf": 0.58}}, "Si_O_Si_bridges": 40, "oxygens_on_one_Si": 16, "O_O_bonds": 0}, "structure_from_the_learned_potentials": {"cell_angstrom": [10.5, 10.5, 29.0], "elements": "O Si O O O Si Si Si Si O O Si O O O O Si O O O O O O Si O Si O O O O O Si O O O O Si O O Si O O Si O Si Si O O O Si Si Si Si O Si Si O Si O O O Si Si O O O O O O O O O O Hf O O O Hf Hf Hf O O O Hf O O O O Hf Hf Hf Hf O Hf Hf O O O O O Hf Hf O O O Hf Hf Hf O O O O O O O Hf O O O O O O O Hf O O Hf Hf Hf O O Hf O O O O Hf O O O O O O Hf Tb O O Tb O O O Tb Tb O Tb O O O O Tb O O Tb Tb", "tags": "10011101111111000001100011010111011110101011100001010001110100000111000122221112212121111111212211222121222122221112111221121212211122112211221211111111111111111111", "positions_angstrom": [[5.114, 6.922, 12.601], [4.524, 10.298, 5.699], [1.972, 4.996, 6.245], [3.09, 0.04, 9.485], [0.274, 7.343, 13.913], [1.802, 10.157, 10.392], [3.104, 3.962, 6.815], [8.634, 6.256, 11.172], [6.669, 10.138, 10.312], [1.082, 8.833, 9.752], [9.336, 4.898, 11.694], [2.138, 1.022, 15.055], [2.41, 9.536, 11.754], [7.108, 3.392, 10.46], [4.598, 0.019, 7.337], [3.506, 0.895, 5.036], [0.924, 6.164, 6.71], [7.426, 4.479, 6.092], [9.435, 8.549, 8.409], [1.808, 3.71, 10.519], [8.283, 10.434, 9.669], [1.912, 10.171, 6.641], [0.801, 6.593, 8.28], [9.848, 1.529, 6.043], [8.171, 7.135, 12.447], [3.944, 5.906, 12.373], [3.828, 8.836, 5.475], [7.584, 7.065, 15.324], [4.62, 3.964, 6.148], [2.668, 8.859, 14.144], [3.746, 5.48, 10.818], [0.09, 7.72, 9.176], [3.237, 8.404, 7.994], [6.0, 1.07, 10.467], [6.888, 4.579, 14.095], [4.224, 4.594, 13.416], [3.29, 9.973, 13.038], [7.57, 10.186, 7.292], [5.743, 2.644, 12.556], [2.565, 8.672, 6.519], [9.282, 1.723, 15.621], [9.697, 3.078, 6.45], [5.768, 2.577, 10.941], [4.396, 3.069, 10.257], [5.602, 3.68, 13.788], [2.15, 1.126, 5.919], [9.974, 0.565, 7.356], [9.91, 5.659, 6.326], [6.497, 2.114, 6.679], [3.236, 4.191, 9.932], [7.138, 0.727, 6.109], [9.669, 0.428, 14.671], [8.919, 4.444, 6.798], [8.658, 4.427, 8.417], [4.135, 9.626, 8.622], [7.308, 4.527, 9.325], [5.531, 9.296, 9.458], [1.848, 7.382, 14.081], [6.092, 4.233, 8.294], [2.689, 0.936, 13.513], [2.488, 2.455, 6.815], [8.942, 10.105, 8.175], [6.124, 3.7, 6.751], [1.508, 7.546, 6.036], [8.492, 1.073, 5.264], [7.45, 5.957, 10.08], [4.844, 9.867, 12.975], [9.805, 7.228, 10.507], [3.309, 4.565, 8.28], [6.03, 0.002, 5.163], [0.724, 1.404, 5.186], [0.578, 0.654, 10.733], [3.686, 2.732, 22.146], [5.436, 3.849, 22.427], [0.189, 5.259, 21.946], [5.429, 5.22, 23.896], [1.86, 5.49, 18.777], [7.175, 9.962, 19.642], [8.131, 8.442, 16.602], [7.189, 1.266, 23.537], [7.186, 0.009, 21.955], [8.946, 4.097, 20.339], [1.935, 10.469, 23.909], [3.62, 8.812, 16.24], [7.183, 7.983, 22.138], [7.354, 10.335, 17.57], [4.478, 5.073, 17.16], [9.951, 7.814, 16.832], [1.008, 6.737, 17.351], [3.715, 8.479, 19.506], [0.315, 4.246, 19.479], [10.441, 3.498, 15.812], [3.674, 5.26, 21.946], [8.854, 1.336, 17.666], [8.939, 3.847, 22.43], [8.932, 5.222, 23.897], [1.906, 0.988, 19.793], [5.062, 3.733, 20.316], [8.941, 10.47, 23.907], [5.436, 10.47, 23.91], [5.433, 9.1, 22.437], [3.607, 1.919, 20.06], [3.683, 0.008, 21.953], [2.46, 8.047, 17.834], [0.188, 2.732, 22.148], [3.679, 6.511, 23.531], [1.936, 3.85, 22.434], [0.392, 10.215, 19.835], [0.188, 0.01, 21.949], [0.182, 7.984, 22.141], [5.44, 2.412, 23.957], [1.928, 7.663, 23.961], [1.915, 2.556, 15.5], [4.386, 6.677, 19.499], [9.93, 6.05, 18.883], [3.687, 1.263, 23.537], [7.055, 2.588, 17.454], [8.992, 9.221, 20.343], [1.161, 4.982, 16.334], [1.939, 2.412, 23.964], [5.434, 7.66, 23.959], [9.616, 0.752, 13.074], [7.539, 7.918, 18.593], [7.181, 6.513, 23.526], [1.84, 8.894, 20.297], [7.179, 5.258, 21.942], [3.797, 4.884, 19.065], [8.934, 9.1, 22.433], [0.188, 1.261, 23.537], [7.072, 5.121, 18.632], [3.774, 2.666, 18.23], [8.112, 6.319, 19.654], [7.19, 2.733, 22.143], [8.929, 7.662, 23.958], [4.417, 9.63, 17.98], [2.147, 3.603, 20.305], [1.932, 9.1, 22.434], [3.682, 7.983, 22.147], [5.557, 1.143, 19.529], [5.498, 9.075, 20.369], [1.933, 5.22, 23.908], [8.937, 2.413, 23.964], [8.365, 1.244, 19.617], [0.182, 6.514, 23.531], [0.195, 3.11, 11.819], [8.629, 9.739, 15.03], [5.399, 8.603, 15.592], [5.179, 1.196, 17.271], [0.029, 3.85, 13.834], [8.895, 4.677, 15.976], [10.22, 3.003, 17.988], [6.74, 4.61, 16.442], [7.037, 3.037, 19.653], [5.131, 3.086, 15.246], [9.469, 9.644, 11.652], [10.231, 10.475, 18.004], [0.737, 0.18, 15.1], [2.51, 6.403, 12.967], [7.262, 9.492, 11.659], [3.195, 4.441, 15.578], [2.45, 6.963, 15.573], [3.283, 0.331, 15.986], [9.047, 5.781, 14.037], [6.338, 8.323, 13.546]]}, "structure_after_r2SCAN": {"cell_angstrom": [10.5, 10.5, 29.0], "elements": "O Si O O O Si Si Si Si O O Si O O O O Si O O O O O O Si O Si O O O O O Si O O O O Si O O Si O O Si O Si Si O O O Si Si Si Si O Si Si O Si O O O Si Si O O O O O O O O O O Hf O O O Hf Hf Hf O O O Hf O O O O Hf Hf Hf Hf O Hf Hf O O O O O Hf Hf O O O Hf Hf Hf O O O O O O O Hf O O O O O O O Hf O O Hf Hf Hf O O Hf O O O O Hf O O O O O O Hf Tb O O Tb O O O Tb Tb O Tb O O O O Tb O O Tb Tb", "tags": "10011101111111000001100011010111011110101011100001010001110100000111000122221112212121111111212211222121222122221112111221121212211122112211221211111111111111111111", "positions_angstrom": [[5.168, 6.904, 12.485], [4.524, 10.298, 5.699], [1.972, 4.996, 6.245], [3.077, 0.056, 9.44], [0.333, 7.475, 13.669], [1.802, 10.169, 10.365], [3.104, 3.962, 6.815], [8.644, 6.217, 11.137], [6.694, 10.1, 10.289], [1.062, 8.83, 9.768], [9.326, 4.857, 11.649], [2.213, 0.977, 14.978], [2.455, 9.537, 11.693], [7.117, 3.36, 10.431], [4.598, 0.019, 7.337], [3.506, 0.895, 5.036], [0.924, 6.164, 6.71], [7.426, 4.479, 6.092], [9.435, 8.549, 8.409], [1.822, 3.651, 10.477], [8.301, 10.415, 9.663], [1.912, 10.171, 6.641], [0.801, 6.593, 8.28], [9.848, 1.529, 6.043], [8.243, 7.148, 12.397], [3.994, 5.886, 12.297], [3.828, 8.836, 5.475], [7.625, 6.974, 15.252], [4.62, 3.964, 6.148], [2.777, 8.848, 14.047], [3.793, 5.419, 10.762], [0.091, 7.718, 9.167], [3.237, 8.404, 7.994], [6.03, 1.034, 10.402], [6.958, 4.54, 13.956], [4.283, 4.588, 13.344], [3.371, 9.975, 12.949], [7.57, 10.186, 7.292], [5.739, 2.585, 12.489], [2.565, 8.672, 6.519], [9.349, 1.624, 15.51], [9.697, 3.078, 6.45], [5.774, 2.531, 10.88], [4.403, 3.001, 10.188], [5.658, 3.653, 13.693], [2.15, 1.126, 5.919], [9.974, 0.565, 7.356], [9.91, 5.659, 6.326], [6.497, 2.114, 6.679], [3.247, 4.137, 9.906], [7.138, 0.727, 6.109], [9.753, 0.346, 14.562], [8.919, 4.444, 6.798], [8.658, 4.427, 8.417], [4.135, 9.626, 8.622], [7.305, 4.516, 9.322], [5.531, 9.267, 9.444], [1.9, 7.411, 13.942], [6.092, 4.233, 8.294], [2.782, 0.932, 13.444], [2.488, 2.455, 6.815], [8.942, 10.105, 8.175], [6.124, 3.7, 6.751], [1.508, 7.546, 6.036], [8.492, 1.073, 5.264], [7.429, 5.948, 10.074], [4.925, 9.875, 12.86], [9.815, 7.17, 10.465], [3.309, 4.565, 8.28], [6.03, 0.002, 5.163], [0.724, 1.404, 5.186], [0.589, 0.662, 10.698], [3.85, 2.638, 21.998], [5.6, 3.755, 22.28], [0.354, 5.165, 21.798], [5.594, 5.126, 23.748], [1.995, 5.31, 18.534], [7.33, 9.851, 19.52], [8.233, 8.345, 16.5], [7.353, 1.172, 23.389], [7.351, -0.085, 21.807], [9.091, 4.034, 20.193], [2.099, 10.375, 23.761], [3.672, 8.759, 16.146], [7.348, 7.889, 21.99], [7.503, 10.234, 17.444], [4.568, 5.015, 17.041], [10.039, 7.671, 16.63], [1.102, 6.649, 17.228], [3.856, 8.388, 19.385], [0.473, 4.157, 19.358], [10.498, 3.418, 15.703], [3.839, 5.166, 21.798], [8.998, 1.234, 17.558], [9.104, 3.753, 22.282], [9.097, 5.128, 23.749], [2.064, 0.894, 19.655], [5.208, 3.634, 20.176], [9.106, 10.376, 23.759], [5.601, 10.376, 23.762], [5.598, 9.006, 22.289], [3.776, 1.813, 19.929], [3.847, -0.086, 21.805], [2.566, 7.94, 17.733], [0.353, 2.638, 22.0], [3.844, 6.417, 23.383], [2.101, 3.756, 22.286], [0.546, 10.128, 19.69], [0.352, -0.084, 21.801], [0.347, 7.89, 21.993], [5.604, 2.318, 23.809], [2.093, 7.569, 23.813], [1.976, 2.499, 15.447], [4.489, 6.581, 19.365], [10.093, 5.978, 18.777], [3.852, 1.169, 23.389], [7.192, 2.491, 17.322], [9.162, 9.122, 20.202], [1.171, 4.967, 16.107], [2.103, 2.318, 23.816], [5.598, 7.566, 23.811], [9.687, 0.706, 12.98], [7.707, 7.807, 18.486], [7.346, 6.419, 23.378], [1.98, 8.801, 20.162], [7.343, 5.164, 21.794], [3.924, 4.782, 18.949], [9.099, 9.006, 22.285], [0.353, 1.167, 23.389], [7.204, 5.037, 18.519], [3.93, 2.569, 18.102], [8.261, 6.193, 19.558], [7.355, 2.64, 21.995], [9.094, 7.568, 23.81], [4.504, 9.564, 17.866], [2.312, 3.518, 20.166], [2.096, 9.006, 22.286], [3.846, 7.889, 21.999], [5.718, 1.041, 19.399], [5.656, 8.966, 20.223], [2.097, 5.126, 23.76], [9.102, 2.319, 23.816], [8.542, 1.139, 19.499], [0.346, 6.42, 23.383], [0.166, 2.987, 11.72], [8.74, 9.615, 14.858], [5.455, 8.574, 15.508], [5.317, 1.101, 17.125], [0.081, 3.755, 13.727], [8.956, 4.586, 15.868], [10.346, 2.919, 17.866], [6.808, 4.534, 16.328], [7.187, 2.938, 19.513], [5.21, 3.045, 15.146], [9.502, 9.444, 11.719], [10.377, 10.363, 17.848], [0.824, 0.113, 14.983], [2.558, 6.406, 12.851], [7.298, 9.444, 11.622], [3.253, 4.395, 15.48], [2.466, 6.946, 15.433], [3.347, 0.277, 15.904], [9.158, 5.762, 13.983], [6.385, 8.29, 13.489]]}, "notes_on_the_results": {"known_limit": "Where our DFT code holds a lanthanide's 4f shell in the core, it uses pslibrary's PAW files with an added f projector. That projector was set by agreement with VASP, so a repeat in VASP isn't wholly independent. "}, "run_times": ["melt and quench of 2 cells with the learned potential PET-MAD, 64 runs (164 atoms): 2,140 to 5,360 s each on 4 vCPUs (AMD EPYC, Intel Xeon).", "r²SCAN relaxation in our DFT code, 128 runs (164 atoms): 125 to 1,209 s each on 16 vCPUs (AMD EPYC, Intel Xeon).", "HSE06 single point in our DFT code, 4 runs (164 atoms): 485 to 1,834 s each on 16 vCPUs (AMD EPYC, Intel Xeon)."]}